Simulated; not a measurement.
{"formula": "InN", "space_group": "P6_3mc", "property": "point defect", "of": {"defect": "In on N's site"}, "method": {"name": "HSE06 supercell at one k-point, with the atoms relaxed from where r²SCAN left them after a search in PBEsol, and corrected for its size, with r²SCAN's changes of energy in a larger supercell of 140 atoms", "program": "VASP 6.6.1, with our DFT code for the band gap and the permittivities, and pydefect 0.10.1 for the correction", "known_error": "This sort of defect wasn't checked systematically, but donors' levels deeper than 0.1 eV were 0.3 eV from measured ones on average, and anion vacancies' 0.5 eV; those tests had no larger supercell, no relaxation in the hybrid and no host whose gap r²SCAN closes."}, "notes": ["Charges from +4 to −2 were calculated, in a supercell of 72 atoms whose images lie 10.6 Å apart. There, at one mean-value k-point, away from Γ, VASP relaxed 34 defect structures with PBEsol, and then, with r²SCAN, the best at each charge that the defect held. A relaxation stops, often at its first step in the second functional, once it is predicted to gain under 4 meV more in the first or 8 meV in the second, and that gain is counted. One that runs out of steps may have up to 50 meV left. The size correction (after Kumagai and Oba) uses a static permittivity of 13.3 to 15.8 by axis, from our DFT code's perturbation theory with r²SCAN. That functional gives this crystal a direct gap of only 0.07 eV, so the permittivity is a rough one, from a coarse k-mesh that avoids the points of high symmetry.", "A shallow level's depth isn't the hybrid's own, since the model takes its mass and permittivity from the study in r²SCAN."], "caution": "The crystal's structure or ground state is in some doubt; see the notes after the results.", "values": {"host_band_gap_eV": 0.67, "stable_charges": [4, 3, 2, 1, 0], "further_charges_may_be_stable": true, "transition_levels": [{"charges": "+4/+3", "above_valence_band_eV": 0.6, "below_conduction_band_eV": 0.07, "kind": "shallow donor"}, {"charges": "+3/+2", "above_valence_band_eV": 0.63, "below_conduction_band_eV": 0.04, "kind": "shallow donor"}, {"charges": "+2/+1", "above_valence_band_eV": 0.66, "below_conduction_band_eV": 0.02, "kind": "shallow donor"}, {"charges": "+1/0", "above_valence_band_eV": 0.67, "below_conduction_band_eV": 0.0, "kind": "shallow donor"}]}, "structure": {"cell": {"a": 3.548, "c": 5.722}, "sites": [["In", "2b", "1/3", "2/3", 0], ["N", "2b", "1/3", "2/3", 0.3794]], "relaxed_in": "r²SCAN", "starting_structure": "a measured one from the Crystallography Open Database"}, "ground_state": {"method": "r²SCAN", "program": "our DFT code", "energy_above_hull_meV_per_atom": 0, "magnetic_order": "none"}, "notes_on_the_results": {"notes": ["VASP then relaxed the perfect cell and eight of the defect's structures in HSE06, on the same lattice. The perfect cell's atoms moved by up to 0.01 Å, which gained 0.00 eV, and the defect's structures were given the same moves beforehand. The valence-band top is the perfect cell's highest level, moved by r²SCAN's step from its k-point to the true top, and the gap of 0.7 eV is HSE06's by our DFT code.", "With r²SCAN, VASP also relaxed the states that are stable or nearly so in a larger supercell, of 140 atoms whose images lie 13.6 Å apart, and corrected them likewise. That changed their energies by +0.09 eV at +4. HSE06 wasn't run in that cell, and its energies at those charges are given the same changes.", "As the Fermi level rises through the gap, the defect's charge goes from +4 to +3, then +2, then +1, then 0. (+4/+3) is shallow: no deeper state of its electron was found, and a hydrogen-like model with a calculated band mass of 0.062 free-electron masses binds it by roughly 0.067 eV. (+3/+2) is shallow: no deeper state of its electron was found, and a hydrogen-like model with a calculated band mass of 0.062 free-electron masses binds it by roughly 0.038 eV. (+2/+1) is shallow: no deeper state of its electron was found, and a hydrogen-like model with a calculated band mass of 0.062 free-electron masses binds it by roughly 0.017 eV. (+1/0) is shallow: no deeper state of its electron was found, and a hydrogen-like model with a calculated band mass of 0.062 free-electron masses binds it by under 0.01 eV. No negative state was found to be stable in the gap.", "Counting from the valence-band top, the study from r²SCAN's energies, in the same gap, has (+4/+3) shallow, about 0.067 eV from the conduction-band bottom by a hydrogen-like model; (+3/+2) shallow, about 0.038 eV from the conduction-band bottom by a hydrogen-like model; (+2/+1) shallow, about 0.017 eV from the conduction-band bottom by a hydrogen-like model; (+1/0) shallow, under 0.01 eV from the conduction-band bottom by a hydrogen-like model.", "At a charge of +4, it has 3 N at 2.32 to 2.36 Å and 1 In at 2.83 Å, where N had 4 In at 2.16 Å, and lies 1.5 Å off the site, and one In atom has moved 1.6 Å away from the defect's site.", "At a charge of +2 it can rearrange, but the best such structure that was found misses being stable by 0.78 eV where it comes nearest: it has 4 N at 2.46 to 2.97 Å and 4 In at 2.72 to 2.90 Å, where N had 4 In at 2.16 Å, and lies 1.5 Å off the site, and one In atom has moved 1.0 Å away from the defect's site.", "The defect's own relaxation in HSE06 gained 0.02 eV at +4, 0.02 eV at +3, 0.02 eV at +2, 0.02 eV at +1, 0.04 eV at 0, 0.05 eV at −1 and 0.05 eV at −2.", "No charge more positive than +4 was calculated, though it may reach one, so a level may be missing. With so narrow a gap in r²SCAN the bands are far from parabolic, so the band mass is rough, and so is a shallow level's depth. Only the nearest neighbours are listed, so longer bonds may be left out.", "The remaining notes are on the crystal's structure and ground state.", "In r²SCAN, a gap as narrow as this crystal's is often half the real one, or less."]}, "run_times": {"this_property": ["Our DFT code, r²SCAN single point, 2 runs (4 atoms): 3 s (196 k-points) and 9 s (4,332 k-points) on 4 vCPUs (AMD EPYC).", "Our DFT code, HSE06 single point with band energies, 2 runs (4 atoms, 320 k-points): 15 s (bands at 1 k-point) and 22 s (bands at 3 k-points) on 16 vCPUs (AMD EPYC).", "Our DFT code, r²SCAN single point with band energies (4 atoms, 320 k-points, bands at 4 k-points): 4 s on 4 vCPUs (AMD EPYC).", "Our DFT code, r²SCAN DFPT permittivity and Born charges with their ground state (4 atoms, 144 k-points): 38 s on 4 vCPUs (AMD EPYC).", "Our DFT code, r²SCAN DFPT Γ-point phonons with their ground state (4 atoms, 144 k-points): 2.7 min on 4 vCPUs (AMD EPYC).", "pydefect, finite-size charge corrections, 41 runs: 2 to 3 s each on 4 vCPUs, summing to 86 s.", "Its runs, timed or not, include those on the perfect crystal, and the semilocal search for the defect's structures."]}}